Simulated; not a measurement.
{"formula": "Ho5Tc2O12", "space_group": "C2/m", "property": "magnetic ground state among collinear orders", "method": {"name": "r²SCAN", "program": "our DFT code", "known_error": "On insulators without a U in our tests, it told rightly whether a magnet has a net moment or is an antiferromagnet in 124 of 135, missed measured ordered moments by 0.4 μB on average, and gave an order to 9 of 22 that really have none. Its competing phases and elements may have used any of our builds. Put on one zero, their energies agreed within 0.13 meV per atom in nine of ten, but about one magnetic run in fifty ended in another state."}, "notes": ["The moments are spins alone, and a site's is that within a sphere whose radius is about 0.4 of its atom's shortest bond. That holds only a third to three quarters of a 4d or 5d ion's spin.", "A label such as O4 counts that element's sites, in the structure's order.", "Ho is calculated as trivalent, with its 4f electrons held in the core, so their moment and levels are left out. Its PAW file is pslibrary's, regenerated with an added f projector that was set by agreement with VASP."], "caution": "Some of these results are doubtful; see the notes after them.", "values": {"magnetic_order_without_4f_moments": "antiferromagnetic", "kind_of_order_is_decided_in_this_method": true, "net_moment_without_4f_moments_μB_per_formula_unit": 0.0, "site_moments_without_4f_moments_μB": {"Tc": [0.89, -0.89], "O4": [0.09, -0.09]}, "list_of_orders_from_another_structure_or_filling": [{"order": "the ground state's order (spins opposed in all of the Tc–Tc pairs at 2.38 Å, none at 3.21 Å, half at 6.15 Å and none at 7.43 Å)", "energy_meV_per_magnetic_atom": -59}, {"order": "spins opposed in all of the Tc–Tc pairs at 2.38 Å, none at 3.21 Å, half at 6.15 Å and all at 7.43 Å", "energy_meV_per_magnetic_atom": -59}, {"order": "spins opposed in all of the Tc–Tc pairs at 2.38 Å, all at 3.21 Å, all at 6.15 Å and none at 7.43 Å (0.3 to 0.8 μB on Tc)", "energy_meV_per_magnetic_atom": -45}, {"order": "spins opposed in all of the Tc–Tc pairs at 2.38 Å, all at 3.21 Å, all at 6.15 Å and all at 7.43 Å (0.3 to 0.8 μB on Tc)", "energy_meV_per_magnetic_atom": -44}, {"order": "parallel spins (0.3 μB on Tc)", "energy_meV_per_magnetic_atom": 0}]}, "structure": {"cell": {"a": 12.27, "b": 5.638, "c": 7.389, "beta": 107.8}, "sites": [["Ho", "2a", 0, 0, 0], ["Ho", "4i", 0.3034, 0, 0.1415], ["Ho", "4i", 0.3133, 0, 0.6735], ["Tc", "4h", 0, 0.2213, 0.5], ["O", "4i", 0.0007, 0, 0.2973], ["O", "4i", 0.4989, 0, 0.321], ["O", "8j", 0.1538, 0.2518, 0.0738], ["O", "8j", 0.165, 0.253, 0.584]], "relaxed_in": "r²SCAN", "starting_structure": "a calculated one from the Alexandria database"}, "ground_state": {"method": "r²SCAN", "program": "our DFT code", "energy_above_hull_meV_per_atom": 0}, "notes_on_the_results": {"notes": ["By their coarse meshes of k-points, the list's energies can be several meV off.", "The runs in the list of orders had another structure, spin state or filling of the orbitals than the ground state, so their energies don't measure the coupling of its spins.", "Spins are opposed in all of the Tc–Tc pairs at 2.50 Å and in none at 3.14 Å. The spins form (110) layers 2.2 to 2.8 Å apart, two up and two down.", "This is the lowest state found from 14 collinear starts. The list's distances and energies, per Tc, are from rougher runs with fewer k-points, on the structure to which parallel spins first relaxed. With the two compared states relaxed and with the full k-points, this state lies 73 meV per Tc below parallel spins. The list leaves out further states, from −29 up.", "Parallel spins gain 35 meV per Tc when they are relaxed from the opposed order's symmetrised structure and larger moments. That shifts atoms by up to 0.06 Å, and the gain includes any tilts or other moves that come with it. The comparison of the orders is with that state.", "Without a U, the gap in r²SCAN of a compound with moments on an open d shell can be several times too narrow."]}}